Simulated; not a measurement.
{"formula": "Mg2SnGeP4", "space_group": "I-4", "property": "point defect", "of": {"defect": "Mg vacancy", "site": ["Mg", "2a", 0, 0, 0]}, "method": {"name": "HSE06 supercell at one k-point, with the atoms held where r²SCAN left them after a search in PBEsol, and corrected for its size", "program": "VASP 6.6.1, with our DFT code for the band gap and the permittivities, and pydefect 0.10.1 for the correction", "known_error": "This sort of defect wasn't checked systematically, but donors' levels deeper than 0.1 eV were 0.3 eV from measured ones on average, and anion vacancies' 0.5 eV."}, "notes": ["VASP then ran HSE06 on seven of the defect's structures and on the perfect cell, with the atoms held. Those are the states that were stable in r²SCAN or might become so, and the hybrid hasn't tested any other charge. The valence-band top is the perfect cell's highest level, moved by r²SCAN's step from its k-point to the true top, and the gap of 2.3 eV is HSE06's by our DFT code. These values leave out spin–orbit coupling, which hardly changes the ground state's gap.", "The remaining notes are on the crystal's structure and ground state.", "The gap in r²SCAN is typically 20 to 30% too narrow, by our tests."], "caution": "Some of these results are doubtful; see the notes after them.", "structure": {"cell": {"a": 5.827, "c": 11.085}, "sites": [["Mg", "2a", 0, 0, 0], ["Mg", "2c", 0, 0.5, 0.25], ["Sn", "2b", 0, 0, 0.5], ["Ge", "2d", 0, 0.5, 0.75], ["P", "8g", 0.2329, 0.2652, 0.6309]], "relaxed_in": "r²SCAN", "starting_structure": "a calculated one from the Open Quantum Materials Database"}, "values": {"host_band_gap_eV": 2.27, "stable_charges": null, "transition_levels": [{"charges": "+4/+2", "above_valence_band_eV": 0.02, "below_conduction_band_eV": 2.25}, {"charges": "+2/+1", "above_valence_band_eV": null, "below_conduction_band_eV": null}, {"charges": "+1/-1", "above_valence_band_eV": null, "below_conduction_band_eV": null}, {"charges": "-1/-2", "above_valence_band_eV": 0.94, "below_conduction_band_eV": 1.33}]}, "ground_state": {"method": "r²SCAN", "program": "our DFT code", "energy_above_hull_meV_per_atom": 7, "magnetic_order": "none"}, "notes_on_the_results": {"notes": ["Charges from +4 to −2 were calculated, in a supercell of 48 atoms whose images lie 10.8 Å apart. There, at one mean-value k-point, away from Γ, VASP relaxed 43 defect structures with PBEsol, and then, with r²SCAN, the best at each charge that the defect held. A relaxation stops, often at its first step in the second functional, once it is predicted to gain under 4 meV more in the first or 8 meV in the second, and that gain is counted. One that runs out of steps may have up to 50 meV left. The size correction (after Kumagai and Oba) uses a static permittivity of 10.5 to 11.1 by axis. Of two sites it is on the one that is lowest at a charge of −2, by 0.01 eV in PBEsol. Its other charges were started only there, and on another site its levels may differ.", "The study in r²SCAN has these doubts. The closed shell at a charge of 0 came out unstable beside a stable open one, from whose structure it wasn't started. So a lower form or spin of it may have been missed, and its energy and levels aren't settled. That charge may be the lowest in mid-gap, so the energy there isn't settled. The hybrid ran only on its structures, so a level beside a charge of 0 isn't settled here either.", "A hybrid can put a charge's structures and spins in another order than r²SCAN does, and tends to favour bonds between anions. So any other one that r²SCAN had relaxed was to be repeated too, if by r²SCAN's differences of energy it would come within 0.2 eV of being stable in HSE06, or within 0.8 eV where it has more such bonds than r²SCAN's choice. That added one run, at a charge of 0, but that changes none of the stable states.", "The level (+4/+2) lies 0.02 eV above the valence-band top and 2.25 eV below the conduction-band bottom. It takes more than one electron at once, but a charge between may be stable, so a negative U isn't shown. (−1/−2) lies 0.94 eV above the valence-band top and 1.33 eV below the conduction-band bottom.", "At a charge of −2, its 4 nearest P (at first 2.53 Å away) move about 0.2 Å inwards. At a charge of −1, with one unpaired electron and 59% of the atoms' spin on one P, its 4 nearest P (at first 2.53 Å away) move by up to 0.3 Å inwards. At a charge of +1, with one unpaired electron and 38% of the atoms' spin on one Ge, one P atom nearby moves 2.6 Å, into the empty site, and then has 3 P at 2.26 to 2.32 Å. At a charge of +2, one P atom nearby moves 2.6 Å, into the empty site, and then has 3 P at 2.26 to 2.32 Å. At a charge of +4, one P atom nearby moves 2.6 Å, into the empty site, and then has 3 P at 2.28 to 2.31 Å.", "At a charge of 0 or above, the vacancy's holes can bond the anions around it in many ways. So further starting structures brought those anions together, or moved one towards the empty site. The most promising new structures, if any, were also relaxed in r²SCAN, and count where it finds them clearly lower. A still lower one isn't ruled out. That near the valence-band top, and at so high a charge, (+4/+2) may not lie in the gap at all, given the error of the correction for the cell's size.", "At a charge of +1, +2 and +4 it has in effect become P on Mg's site beside a vacancy of P. No barrier to that change was calculated, so a plain vacancy may persist, with other levels. Only the nearest neighbours are listed, so longer bonds may be left out.", "Separate calculations, on this crystal or similar ones, suggest that, at a charge of +3 or +2, the vacancy may have a lower structure than this search found. So the values that this is estimated to change most aren't given, and others may be off by some tenths of an eV. The other values and notes are for the structures that were found, which may persist behind a barrier that wasn't calculated."]}, "run_times": {"this_property": ["Our DFT code, r²SCAN single point (8 atoms, 4×4×4 k-mesh): 5 s on 4 vCPUs (Intel Xeon 6975P-C).", "Our DFT code, HSE06 single point with band energies (8 atoms, 4×4×4 k-mesh, bands at 2 k-points): 51 s on 16 vCPUs (AMD EPYC).", "Our DFT code, r²SCAN single point with band energies (8 atoms, 5×5×5 k-mesh, bands at 4 k-points): 8 s on 4 vCPUs (AMD EPYC).", "Our DFT code, r²SCAN DFPT Γ-point phonons, permittivity and Born charges with their ground state (8 atoms, 75 k-points, 7×7×7 k-mesh for the density and further k-points of its own for the field's response): 69 s on 4 vCPUs (AMD EPYC 9R45).", "pydefect, finite-size charge corrections, 47 runs: 2 to 4 s each on 4 vCPUs, summing to 1.9 min.", "Its runs, timed or not, include those on the perfect crystal, and the semilocal search for the defect's structures."]}}